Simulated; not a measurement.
{"formula": "BaYb(CN2)Cl2", "space_group": "Cm", "property": "electric field gradients and quadrupole couplings", "method": {"name": "r²SCAN", "program": "dft", "known_error": "In our tests on 74 crystals, 83 quadrupole couplings of various elements lay typically 10% from the measured ones, and within 25% four times in five, though small ones can be far off."}, "notes": ["The gradients are for atoms at rest. Vzz is the tensor's principal value of largest size. A coupling is the size of eQVzz/h, for the isotope's tabulated quadrupole moment Q (Stone, IAEA, INDC(NDS)-0833, 2021). A site's number counts its element's sites in the structure's order.", "Spin–orbit coupling is left out, which can move the gradients at and beside Yb. In our tests it moved some heavy elements' by next to nothing, and Bi's in Bi₂Se₃ by over half.", "The remaining notes are on the crystal's structure and ground state.", "r²SCAN binds trivalent Yb too weakly, by about 0.6 eV for each Yb atom beyond its usual error, and divalent YbCl₂ by 0.4, in our tests against measurement.", "r²SCAN puts ytterbium's filled 4f states too high, so the real gap may be much wider than r²SCAN's.", "With spin–orbit coupling a gap in r²SCAN is usually too narrow, so it needn't be nearer the real one than the gap without."], "structure": {"cell": {"a": 9.657, "b": 4.237, "c": 7.375, "beta": 97.91}, "sites": [["Ba", "2a", 0, 0, 0], ["Yb", "2a", 0.3644, 0, 0.5432], ["C", "2a", 0.677, 0, 0.7411], ["N", "2a", 0.5612, 0, 0.7926], ["N", "2a", 0.7928, 0, 0.6886], ["Cl", "2a", 0.0511, 0, 0.4354], ["Cl", "2a", 0.3118, 0, 0.1528]], "relaxed_in": "r²SCAN", "starting_structure": "a calculated one from the Open Quantum Materials Database"}, "values": {"sites": {"Ba": {"Vzz_1e21_V_per_m2": -4.34, "asymmetry": 0.6, "isotope": "137Ba", "quadrupole_coupling_size_MHz": 24.8, "highest_NQR_line_MHz": 13.1}, "Yb": {"Vzz_1e21_V_per_m2": null}, "C": {"Vzz_1e21_V_per_m2": -4.1, "asymmetry": 0.04}, "N1": {"Vzz_1e21_V_per_m2": 1.55, "asymmetry": 0.05, "isotope": "14N", "quadrupole_coupling_size_MHz": 0.766, "highest_NQR_line_MHz": 0.584}, "N2": {"Vzz_1e21_V_per_m2": 1.25, "asymmetry": 0.24, "isotope": "14N", "quadrupole_coupling_size_MHz": 0.617, "highest_NQR_line_MHz": 0.5}, "Cl1": {"Vzz_1e21_V_per_m2": -2.27, "asymmetry": 0.73, "Vzz_axis": "along c (towards a neighbouring Ba)", "isotope": "35Cl", "quadrupole_coupling_size_MHz": 4.48, "highest_NQR_line_MHz": 2.43}, "Cl2": {"Vzz_1e21_V_per_m2": 1.69, "asymmetry": 0.12, "Vzz_axis": "towards a neighbouring Yb", "isotope": "35Cl", "quadrupole_coupling_size_MHz": 3.34, "highest_NQR_line_MHz": 1.68}}}, "ground_state": {"method": "r²SCAN", "program": "dft", "energy_above_hull_meV_per_atom": 84, "magnetic_order": "none"}, "notes_on_the_results": {"notes": ["In 10²¹ V/m², Vzz comes out as +9.39 (asymmetry 0.27) at Yb. That isn't given as a value, since the f shell may be partly filled, and this calculation can't be relied on for which of its orbitals are filled.", "By Löwdin's projections, Cl1's p orbital along the axis of Vzz holds 1.83 electrons, and the two across it 1.82 each on average; Cl2's p orbital along the axis of Vzz holds 1.82 electrons, and the two across it 1.82 each on average. These counts move charge from anions to cations, so they compare only between sites with like neighbours, and to about 0.03 electron. In our tests an imbalance of under 0.2 electron followed the gradient poorly."]}, "run_times": {"this_property": ["r²SCAN single point with electric field gradients (7 atoms, 240 k-points): 31 s on 4 vCPUs (Intel Xeon).", "r²SCAN single point (7 atoms, 240 k-points): 33 s on 4 vCPUs (Intel Xeon).", "Together these used 4.3 vCPU-minutes."]}}